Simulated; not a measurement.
{"formula": "Li4CuTeO6", "space_group": "C2", "property": "refractive index and optical absorption", "method": {"name": "r²SCAN by independent particles, moved to HSE06's gap, without excitons, local fields, phonons or spin–orbit coupling", "program": "dft", "known_error": "We have no test on magnets, and in our tests on 54 other crystals with direct gaps over 1.2 eV, it missed the refractive index measured below the gap by 3% on average."}, "notes": ["The onsets share the error of HSE06's gap. In our tests on nine magnetic oxides of copper, HSE06's gap was always wider than the measured one, by 1.4 eV on average.", "The remaining notes are on the crystal's structure and ground state.", "r²SCAN can choose the wrong magnetic order, or give one to a crystal that really has none."], "caution": "Some of these results are doubtful; see the notes after them.", "structure": {"cell": {"a": 5.368, "b": 8.675, "c": 5.254, "beta": 114.04}, "sites": [["Li", "2a", 0, 0, 0], ["Li", "2a", 0, 0.322, 0], ["Li", "2a", 0, 0.6504, 0], ["Li", "2b", 0, 0.4848, 0.5], ["Cu", "2b", 0, 0.1541, 0.5], ["Te", "2b", 0, 0.8161, 0.5], ["O", "4c", 0.2207, 0.9805, 0.7371], ["O", "4c", 0.2254, 0.6663, 0.7548], ["O", "4c", 0.2316, 0.8163, 0.295]], "relaxed_in": "r²SCAN", "starting_structure": "a calculated one from the Open Quantum Materials Database"}, "values": {"refractive_index_at_long_wavelengths": 1.79, "electronic_permittivity": 3.21, "refractive_index_at_589_nm": 1.81, "refractive_index_at_589_nm_by_polarisation": {"at 10° from c": 1.76, "at 34° from a": 1.82, "along b": 1.86}, "birefringence_at_long_wavelengths": 0.09, "birefringence_at_589_nm": 0.102, "abbe_number": 45, "onset_of_direct_absorption_at_1_per_μm_eV": 4.02, "onset_above_band_gap_eV": 0.04, "onset_of_direct_absorption_at_10_per_μm_eV": 5.23, "direct_absorption_at_589_nm_per_μm": 0, "efficiency_of_an_ideal_solar_cell_0.5_μm_thick_by_direct_absorption_percent": 0.0}, "ground_state": {"method": "r²SCAN", "program": "dft", "energy_above_hull_meV_per_atom": 9, "magnetic_order": "antiferromagnetic"}, "notes_on_the_results": {"notes": ["Every transition is moved up by 2.62 eV, which makes the least direct gap 4.02 eV, as in HSE06. The band gap in HSE06 is 3.97 eV, and without phonons nothing is absorbed between the two.", "The transition across r²SCAN's least direct gap is weak: its Kane energy 2|p|²/m is 0.02 eV, as a mean over polarisations. No transition at that point up to 3.0 eV higher has a mean Kane energy of 1 eV.", "Some polarisation reaches 1 per μm at 4.02 eV, and each has done so by 4.48 eV. But they don't all reach it at once until 5.25 eV.", "Up to 11 eV, the mean ε₂, smoothed by 0.1 eV, has peaks of 0.23 at 4.6 eV, 0.54 at 5.2 eV, 1.4 at 6.2 eV and 1.8 at 9.6 eV.", "The shift exceeds the gap that it corrects, so the strength of the absorption near the edge is uncertain. Where that absorption is strong, the index is uncertain too, even at long wavelengths. In a magnet one shift for all transitions is crude, and those within an ion's own shell, which colour many such crystals, are missing. If p, d or f levels of Te form a band edge, spin–orbit coupling mixes them, which can brighten a weak or forbidden transition, though not one that parity forbids, and can shrink the spread between polarisations.", "The remaining notes are on the crystal's structure and ground state.", "Without a U, the gap in r²SCAN of a compound with moments on an open d shell can be several times too narrow."]}, "run_times": {"this_property": ["HSE06 single point with band energies (24 atoms, 32 k-points, bands at 6 k-points, spin-polarised): 96 s on 16 vCPUs (Intel Xeon).", "r²SCAN single point with independent-particle optics (24 atoms, 196 k-points, 98-point k-mesh for the optics, 140 bands, k·p interpolation between the k-points, spin-polarised): 34 s on 16 vCPUs (AMD EPYC).", "r²SCAN single point with independent-particle optics (24 atoms, 196 k-points, 1 k-point for the optics, 29 empty bands, spin-polarised): 57 s on 16 vCPUs (Intel Xeon).", "Together these used 50 vCPU-minutes."]}}